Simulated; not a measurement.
{"formula": "Gd(SeO3)F", "space_group": "P-1", "property": "electric field gradients and quadrupole couplings", "method": {"name": "r²SCAN", "program": "dft", "known_error": "In our tests on 74 crystals, none a known magnet or with a U, 83 quadrupole couplings lay typically 10% from the measured ones, but small ones can be far off, and in four salts with nearly degenerate d orbitals Fe's Mössbauer splittings were mostly 1.6 to 3 times too large."}, "notes": ["The gradients are for atoms at rest. Vzz is the tensor's principal value of largest size. A coupling is the size of eQVzz/h, for the isotope's tabulated quadrupole moment Q (Stone, IAEA, INDC(NDS)-0833, 2021). A site's number counts its element's sites in the structure's order.", "Spin–orbit coupling is left out, which can move the gradients at and beside Gd. In our tests it moved some heavy elements' by next to nothing, and Bi's in Bi₂Se₃ by over half.", "The gradient at Gd is less sure than the known error says: in our tests on three metals, Gd's was 0.4 to 1.6 times the measured one.", "The gradients are those of the magnetic state, whose order, uneven filling of the orbitals or slight distortion can give a site a gradient or an asymmetry that the structure's symmetry forbids. Where it makes a site's atoms differ, the largest is given. An NQR line leaves out the hyperfine field of that order, which would split it.", "The remaining notes are on the crystal's structure and ground state.", "The gap in r²SCAN is typically 20 to 30% too narrow, by our tests.", "r²SCAN can choose the wrong magnetic order, or give one to a crystal that really has none."], "caution": "Some of these results are doubtful; see the notes after them.", "values": {"sites": {"Gd": {"Vzz_1e21_V_per_m2": 3.44, "asymmetry": 0.87, "isotope": "155Gd", "quadrupole_coupling_size_MHz": 106, "highest_NQR_line_MHz": 59.1}, "Se": {"Vzz_1e21_V_per_m2": -35.7, "asymmetry": 0.18}, "O1": {"Vzz_1e21_V_per_m2": 13.0, "asymmetry": 0.09, "Vzz_axis": "towards a neighbouring Se", "isotope": "17O", "quadrupole_coupling_size_MHz": 8.06, "highest_NQR_line_MHz": 2.41}, "O2": {"Vzz_1e21_V_per_m2": 13.3, "asymmetry": 0.16, "Vzz_axis": "towards a neighbouring Se", "isotope": "17O", "quadrupole_coupling_size_MHz": 8.23, "highest_NQR_line_MHz": 2.46}, "O3": {"Vzz_1e21_V_per_m2": 13.3, "asymmetry": 0.14, "Vzz_axis": "towards a neighbouring Se", "isotope": "17O", "quadrupole_coupling_size_MHz": 8.24, "highest_NQR_line_MHz": 2.46}, "F": {"Vzz_1e21_V_per_m2": 3.35, "asymmetry": 0.15}}}, "structure": {"cell": {"a": 4.45, "b": 6.591, "c": 7.055, "alpha": 92.57, "beta": 95.08, "gamma": 96.82}, "sites": [["Gd", "2i", 0.0434, 0.1385, 0.2581], ["Se", "2i", 0.1813, 0.3547, 0.779], ["O", "2i", 0.0133, 0.1842, 0.9281], ["O", "2i", 0.085, 0.4917, 0.269], ["O", "2i", 0.1233, 0.1781, 0.5878], ["F", "2i", 0.4558, 0.8368, 0.76]], "relaxed_in": "r²SCAN", "starting_structure": "a guess, made by putting other elements into another crystal's structure, and relaxing or resizing it with learned potentials"}, "ground_state": {"method": "r²SCAN", "program": "dft", "energy_above_hull_meV_per_atom": 26, "magnetic_order": "ferromagnetic", "kind_of_order_is_decided_in_this_method": false}, "notes_on_the_results": {"notes": ["By Löwdin's projections, O1's p orbital along the axis of Vzz holds 1.41 electrons, and the two across it 1.78 each on average; O2's p orbital along the axis of Vzz holds 1.40 electrons, and the two across it 1.78 each on average; O3's p orbital along the axis of Vzz holds 1.41 electrons, and the two across it 1.78 each on average. These counts move charge from anions to cations, so they compare only between sites with like neighbours, and to about 0.03 electron. In our tests such counts followed large changes of a gradient, but not always those of about 10%.", "Where the asymmetry is near 1, Vzz's sign and axis say little.", "The remaining notes are on the crystal's structure and ground state.", "Another structure of this formula, one built by analogy with a form of HoSeO₃F, in space group P2_1/c, lies 18 meV per atom below the crystal.", "The magnetic order is undecided, since the lowest states are too close to rank with confidence.", "The gap depends on the order: in r²SCAN and on the same k-points, another state, with opposed spins and no net moment, has a gap that is 0.09 eV wider."]}, "run_times": {"this_property": ["r²SCAN single point with electric field gradients (12 atoms, 210 k-points, spin-polarised): 31 s on 16 vCPUs (AMD EPYC).", "r²SCAN single point (12 atoms, 210 k-points, spin-polarised): 46 s on 16 vCPUs (AMD EPYC).", "Together these used 21 vCPU-minutes."]}}